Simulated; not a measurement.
{"formula": "AgHg2BS4", "space_group": "Pmn2_1", "property": "point defect", "of": {"defect": "Ni on Hg's site"}, "method": {"name": "r²SCAN supercell at one k-point, searched from several starting structures in PBEsol, corrected for its size, and set against HSE06's band edges", "program": "VASP 6.6.1, with our DFT code for the band edges and the permittivity, and pydefect 0.10.1 for the correction", "known_error": "Twenty-nine levels of Ti to Cu, nearly all in tetrahedral semiconductors, were 0.2 eV from measured ones on average, but both in gaps of over 3.5 eV were 0.8 too high; formation energies were 0.5 eV off for Schottky and Frenkel pairs, nearly all in halides, and a like calculation of neutral oxygen vacancies was 0.8 eV off."}, "notes": ["Charges from +4 to −2 were calculated, in a supercell of 64 atoms whose images lie 12.1 Å apart. There, at one mean-value k-point, away from Γ, VASP relaxed 35 defect structures with PBEsol, and then, with r²SCAN, the best at each charge that the defect held. A relaxation stops, often at its first step in the second functional, once it is predicted to gain under 4 meV more in the first or 8 meV in the second, and that gain is counted. One that runs out of steps may have up to 50 meV left. The size correction (after Kumagai and Oba) uses a static permittivity of 14 to 23 by axis.", "The band edges are HSE06's, by our DFT code, 1.6 eV apart. Aligned by the mean electrostatic potential, HSE06's valence-band top lies 0.43 eV below r²SCAN's, and its conduction-band bottom 0.23 eV above r²SCAN's, whose gap is 0.98 eV with the supercell's settings. These values leave out spin–orbit coupling, which narrows the ground state's gap by 0.02 eV. Unless it is said below, a deep level stays put while those edges move, so its depth changes by that edge's shift.", "An electron that might trap itself beside it wasn't sought. Only the nearest neighbours are listed, so longer bonds may be left out.", "The remaining notes are on the crystal's structure and ground state.", "r²SCAN puts Cu's and Ag's filled d levels too high, so such a compound's gap is typically 0.6 to 1.1 eV too narrow, and can close."], "caution": "Some of these results are doubtful; see the notes after them.", "structure": {"cell": {"a": 7.796, "b": 6.621, "c": 6.456}, "sites": [["Ag", "2a", 0, 0.148, 0], ["Hg", "4b", 0.2432, 0.2992, 0.4694], ["B", "2a", 0, 0.8108, 0.4944], ["S", "2a", 0, 0.0816, 0.6084], ["S", "2a", 0, 0.8099, 0.1947], ["S", "4b", 0.2088, 0.6784, 0.5848]], "relaxed_in": "r²SCAN", "starting_structure": "a calculated one from the Alexandria database"}, "values": {"stable_charges": null, "transition_levels": null, "formation_energy_with_fermi_level_at_valence_band_top_eV": null, "formation_energy_with_fermi_level_in_mid_gap_eV": null}, "ground_state": {"method": "r²SCAN", "program": "our DFT code", "energy_above_hull_meV_per_atom": 29, "magnetic_order": "none"}, "notes_on_the_results": {"notes": ["The defect's levels aren't settled, since at a charge of +4 and +3 the whole cell rearranged. Started from the same rearrangement, the perfect supercell gains nothing that matters in PBEsol, so the rearrangement is the defect's own, and reaches too far for this cell.", "The study goes on without counting those runs of the defect, so none of the numbers below is settled. That leaves no calculated state at a charge of +4 and +3, though one there may be stable. It may lie far lower, so any formation energy below may be far too high, and any charge beyond those that were calculated is a guess. As the Fermi level rises through the gap, the defect's charge goes from +1 to 0, then −1. (+1/0) lies 0.21 eV above the valence-band top and 1.43 eV below the conduction-band bottom. (0/−1) lies 1.46 eV above the valence-band top and 0.18 eV below the conduction-band bottom.", "At a charge of 0, with two unpaired electrons and 77% of the atoms' spin on one Ni, it has 4 S at 2.28 to 2.41 Å, where Hg had 4 S at 2.52 to 2.63 Å. At a charge of −1, with one unpaired electron and 88% of the atoms' spin on one Ni, it has 4 S at 2.28 to 2.39 Å, where Hg had 4 S at 2.52 to 2.63 Å. At a charge of +1, with three unpaired electrons and 56% of the atoms' spin on one Ni, it has 4 S at 2.28 to 2.34 Å, where Hg had 4 S at 2.52 to 2.63 Å.", "Formation energy, not settled: 0.37 eV with the Fermi level in mid-gap (0.16 eV at the valence-band top and 0.19 eV at the conduction-band bottom), under the conditions of growth that favour the defect most, with chemical potentials, counted from the elements at 0 K, of −0.50 eV for Ni and −0.01 eV for Hg, in equilibrium with solid HgS from the Materials Project and solid NiS. These energies put the crystal 29 meV per atom above its competing phases of other formulas, which is within the functional's error, so it is taken as level with them, which narrows the chemical potentials' range or fixes them.", "At a charge of +1 the defect can capture an electron from the conduction-band bottom, which frees 1.43 eV. Its luminescence isn't settled, since its levels aren't, so these numbers are only for information. The atoms then move, by 2.8 amu^½ Å in mass-weighted distance, and give 0.20 eV to phonons, so the emission peaks at 1.23 eV. Of that relaxation, 0.10 eV is the correction for the cell's size, mostly for the ions' polarisation beyond it. The motion and its forces are only those within the cell. By the forces that set off that motion, the phonons' mean energy is 36 meV, and so the Huang–Rhys factor is 5.4. That makes the band 0.20 eV wide at half its height in the cold, and 0.26 eV at 300 K. The two states' parabolas cross 1.9 eV up, which is the classical barrier to capture without light. Any error in HSE06's gap passes into these energies.", "Where Ni has a partly filled d or f shell, its levels are less sure, since r²SCAN misplaces such a shell. At a charge of +2 a state with four unpaired electrons lay lowest in PBEsol, but had some of its charge in a band. So the one that was kept, with no unpaired electrons, may be an excited state, and that charge more stable than it seems. (+1/0) lies inside r²SCAN's own valence band, and is in the gap only if it really stays put while that edge moves to HSE06's.", "These further numbers aren't settled. States at a charge of +4 and +3 aren't counted, since the whole cell rearranged. If they are counted, then by r²SCAN's own states, at +4, +3, +2, +1, 0, −1 and −2, (+3/0) lies 0.27 eV above the valence-band top, and the uncounted state at a charge of +4 misses being stable by 0.29 eV."]}, "run_times": {"this_property": ["Our DFT code, r²SCAN single point (16 atoms, 36 k-points): 16 s on 4 vCPUs (Intel Xeon 6975P-C).", "Our DFT code, HSE06 single point with band energies (16 atoms, 54 k-points, bands at 2 k-points): 3.2 min on 16 vCPUs (AMD EPYC).", "Our DFT code, r²SCAN single point with band energies (16 atoms, 64 k-points, bands at 4 k-points): 21 s on 4 vCPUs (AMD EPYC).", "Our DFT code, r²SCAN DFPT Γ-point phonons, permittivity and Born charges with their ground state (16 atoms, 72 k-points, 294-point k-mesh for the density and further k-points of its own for the field's response): 2.9 min on 16 vCPUs (AMD EPYC).", "Our DFT code, r²SCAN DFPT Γ-point phonons with their ground state (16 atoms, 256 k-points): 3.3 min on 16 vCPUs (AMD EPYC).", "pydefect, finite-size charge corrections, 38 runs: 2 to 4 s each on 4 vCPUs, summing to 1.8 min.", "Its runs, timed or not, include those on the perfect crystal, and any on an element, but not those behind its hull of competing phases."]}}